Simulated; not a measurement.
{"formula": "LaZn2GaAl", "space_group": "Imm2", "property": "surface energy and work function", "of": {"face": "(0 0 1)", "terminations": ["half a plane of La, with Ga at 1.19 Å beneath it as cut", "half a plane of La, with Zn at 1.30 Å beneath it as cut"]}, "method": {"name": "r²SCAN on a slab", "program": "dft", "known_error": "In our r²SCAN tests, work functions were 0.2 eV too low on average and up to 0.7 (37 faces of 16 crystals), and five elements' mean surface energies within 21% of measurement; compounds' are untested."}, "notes": ["The surface stress is rough: in our test on one face of a metal, it went from 0.8 to 1.9 N/m with the mesh and the thickness.", "The cut leaves half of one plane on each side, and a face that ends in a whole plane can have very different values.", "The cut breaks 22.1 La–Zn (3.28 to 3.46 Å), 11.1 La–Al (3.45 Å), 11.1 La–Ga (3.23 Å) and 5.5 Zn–Ga (2.49 Å) bonds per nm², for the two new faces together.", "The slab's two sides differ, so its energy and stress are their means, and any pair of numbers is in the order of the terminations.", "The slab is bare and stoichiometric. A learned potential (PET-OMat) chose its cut and starting positions, from which r²SCAN relaxed it, with its middle held. A reconstruction may have been missed, and no other thickness was tried."], "structure": {"cell": {"a": 4.245, "b": 4.258, "c": 10.859}, "sites": [["La", "2a", 0, 0, 0], ["Zn", "2a", 0, 0, 0.3799], ["Zn", "2b", 0, 0.5, 0.7489], ["Ga", "2a", 0, 0, 0.6095], ["Al", "2b", 0, 0.5, 0.2498]], "relaxed_in": "r²SCAN", "starting_structure": "a calculated one from the Alexandria database", "slab": {"atoms": 30, "thickness_A": 16.3, "surface_cell": {"a": 6.01, "b": 6.01, "gamma": 89.8}}}, "values": {"mean_surface_energy_J_per_m2": 1.52, "work_function_eV": [2.43, 2.23], "mean_tensile_surface_stress_averaged_over_directions_N_per_m": 0.7, "outer_atoms_move_out_from_slab_middle_A": [{"La": -0.31}, {"La": -0.34}]}, "ground_state": {"method": "r²SCAN", "program": "dft", "energy_above_hull_meV_per_atom": 6, "magnetic_order": "none"}, "notes_on_the_results": {"notes": ["Another cut of this face gives 1.37 J/m², as the mean of its two sides."]}, "run_times": {"this_property": ["The learned potential PET-OMat, first guess at the structure, which DFT may not use (5 atoms): 8 s on 4 vCPUs (AMD EPYC).", "The learned potential PET-OMat, screening and relaxations of candidate slabs, 3 runs (at most 112 atoms): from 40 s (1 face) to 2.2 min (12 faces) on 16 vCPUs (AMD EPYC), summing to 3.8 min.", "r²SCAN relaxation in a fixed cell, 5 runs (cell with vacuum): from 32 s (15 atoms, 81 k-points, 5 steps) to 2.9 min (40 atoms, 36 k-points, 5 steps) on 16 vCPUs (Intel Xeon), summing to 7.0 min.", "r²SCAN single point, 8 runs: from 28 s (5 atoms, 2,873 k-points) to 2.2 min (30 atoms, 81 k-points, cell with vacuum) on 16 vCPUs (Intel Xeon), summing to 9.2 min.", "r²SCAN single point, 2 runs (5 atoms): 2.1 min (2,028 k-points) and 2.5 min (2,025 k-points) on 4 vCPUs (Intel Xeon).", "Together these used 5.7 vCPU-hours.", "These runs were for 5 cuts of its faces together."]}}